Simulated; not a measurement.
{"formula": "ZnGaSn2", "space_group": "R3m", "property": "plasma frequency and Fermi velocity", "method": {"name": "r²SCAN", "program": "The DFT code and BoltzTraP2 26.3.1", "known_error": "In our tests on 28 metals, its plasma frequencies missed the measured ones by 13% in the median and were mostly too high, most of all in the magnets Fe and FeSn, at 1.7 and 2.6 times the measured."}, "notes": ["BoltzTraP2 interpolated the bands from 638 irreducible k-points. The sums over the Fermi surface are at 300 K, without spin–orbit coupling. The plasma frequency is Drude's, unscreened. All electrons are taken to have one mean free path λ, which isn't calculated. Correlations that make electrons heavier are left out.", "The remaining notes are on the crystal's structure and ground state.", "r²SCAN puts grey tin, the reference for Sn, about 0.1 eV per atom too far below white tin, the metal (against the real difference in Mehl et al., arXiv:2010.07168). So a metal's formation energy can be about 0.1 eV too high for each Sn atom, as our fit to measured intermetallics also finds, with a wide scatter. That changes its energy above the hull only where elemental Sn is a competing phase."], "values": {"plasma_frequency_eV": 6.87, "rms_fermi_velocity_1e5_m_per_s": 12.2, "resistivity_times_mean_free_path_1e-16_ohm_m2": 13.2, "lowest_plasma_frequency_eV": 6.54, "highest_plasma_frequency_eV": 7.47, "resistivity_times_mean_free_path_along_best_axis_1e-16_ohm_m2": 10.7, "resistivity_times_mean_free_path_along_worst_axis_1e-16_ohm_m2": 15.1}, "structure": {"cell": {"a": 4.297, "c": 17.61}, "sites": [["Zn", "3a", 0, 0, 0], ["Ga", "3a", 0, 0, 0.1593], ["Sn", "3a", 0, 0, 0.4105], ["Sn", "3a", 0, 0, 0.5852]], "relaxed_in": "r²SCAN", "starting_structure": "a calculated one from the Alexandria database"}, "ground_state": {"method": "r²SCAN", "program": "dft", "energy_above_hull_meV_per_atom": 150, "magnetic_order": "none"}, "notes_on_the_results": {"notes": ["The plasma frequency is 6.54 eV in the ab plane and 7.47 along c, with a root mean square of 6.87. On their own k-mesh, these sums have 0.28 states per eV and atom at the Fermi level.", "The resistivity times λ is 15.1 × 10⁻¹⁶ Ω m² in the ab plane and 10.7 along c, with a harmonic mean of 13.2."]}, "run_times": {"this_property": ["r²SCAN single point with band energies, 4 runs (4 atoms, 500 k-points): from 16 s (bands at 98 k-points) to 57 s (bands at 320 k-points) on 4 vCPUs (Intel Xeon), summing to 2.1 min.", "r²SCAN single point with band energies (4 atoms, 500 k-points, bands at 638 k-points): 17 s on 16 vCPUs (Intel Xeon).", "BoltzTraP2, band interpolation and Boltzmann transport, 3 runs (4 atoms, 5 bands): from 7 s (264 irreducible k-points) to 11 s (638 irreducible k-points) on 4 vCPUs (AMD EPYC), summing to 26 s.", "Together these used 15 vCPU-minutes."]}}